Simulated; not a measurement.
{"formula": "Gd2H2ICl3", "space_group": "P3m1", "property": "effective masses", "method": {"name": "r²SCAN+rVV10 without spin–orbit coupling or phonons, as the bare bands' conductivity masses, averaged over each edge's carriers at 300 K", "program": "The DFT code and BoltzTraP2 26.3.1"}, "notes": ["A carrier's mass is the harmonic mean over directions.", "The distance to the next band is the least at one k-point, among the states within 0.1 eV of the edge.", "The masses are averaged over magnetic domains.", "Spin–orbit coupling on its heavy atoms can change the masses markedly.", "Spin–orbit coupling splits a degenerate valence top, and can make the holes' density-of-states mass lighter.", "The moments are held in their order, which a real crystal may have lost at 300 K. Another order, even of nearly the same energy, can halve or double a heavy mass.", "Values are capped at 50 mₑ. A heavier mass is only rough, and the interpolation's noise can make it far too light.", "The remaining notes are on the crystal's structure and ground state.", "The gap of a halide in r²SCAN+rVV10 is typically 25 to 35% too narrow, by our tests.", "With spin–orbit coupling a gap in r²SCAN+rVV10 is usually too narrow, so it needn't be nearer the real one than the gap without.", "r²SCAN+rVV10 can choose the wrong magnetic order, or give one to a crystal that really has none."], "caution": "Some of these results are doubtful; see the notes after them.", "structure": {"cell": {"a": 3.849, "c": 13.543}, "sites": [["Gd", "1a", 0, 0, 0], ["Gd", "1a", 0, 0, 0.4702], ["H", "1b", "1/3", "2/3", 0.4705], ["H", "1c", "2/3", "1/3", 0.9957], ["I", "1b", "1/3", "2/3", 0.8384], ["Cl", "1b", "1/3", "2/3", 0.1267], ["Cl", "1c", "2/3", "1/3", 0.3422], ["Cl", "1c", "2/3", "1/3", 0.5987]], "relaxed_in": "r²SCAN+rVV10", "starting_structure": "a calculated one from the Open Quantum Materials Database"}, "values": {"electron_mass_mₑ": "over 50", "electron_masses_by_direction_mₑ": {"in the ab plane": "over 50", "along c": "over 50"}, "electron_density_of_states_mass_mₑ": 19, "effective_density_of_conduction_states_at_300_K_per_cm3": 2.1e+21, "distance_to_the_next_conduction_band_of_its_spin_eV": 0.0, "hole_mass_mₑ": 1.7, "hole_masses_by_direction_mₑ": {"in the ab plane": 1.1, "along c": "over 50"}, "hole_density_of_states_mass_mₑ": 3.6, "effective_density_of_valence_states_at_300_K_per_cm3": 1.7e+20, "distance_to_the_next_valence_band_of_its_spin_eV": 0.0}, "ground_state": {"method": "r²SCAN+rVV10", "program": "dft", "energy_above_hull_meV_per_atom": 10, "magnetic_order": "antiferromagnetic"}, "notes_on_the_results": {"notes": ["Electrons: 51 mₑ in the ab plane and over 36000 along c, with a harmonic mean of 77. Their density-of-states mass, with all bands and valleys, is 19.1 mₑ. At the edge's own wavevector, the next band of its spin lies 0.10 eV higher. Among the states within 0.1 eV of the edge, that vertical distance falls to zero.", "Holes: 1.10 mₑ in the ab plane and over 100000 along c, with a harmonic mean of 1.65. Their density-of-states mass, with all bands and valleys, is 3.59 mₑ. Two bands of one spin meet at the edge, to within 5 meV.", "HSE06 puts a band edge in another valley, so the masses may differ from these.", "The conduction bottom is probably gadolinium's empty 4f level, as it chiefly was in 161 of the 162 similar crystals with such heavy electrons whose edges we analysed. The electrons' masses then depend strongly on where that level falls, and in one repeat a second code's was nearly three times as heavy.", "The magnetic cell is twice as large as the crystal's primitive cell. That folds the bands, so the next band can be the same one, brought from another wavevector."], "on_the_method": {"known_error": "We have no test on magnets or on bands as narrow as its electrons', whose masses depend strongly on the functional, and whose real carriers often hop as small polarons."}}, "run_times": {"this_property": ["r²SCAN+rVV10 single point with band energies, 5 runs (16 atoms, 144 k-points, spin-polarised): from 43 s (bands at 49 k-points) to 2.5 min (bands at 320 k-points) on 16 vCPUs (Intel Xeon), summing to 7.7 min.", "BoltzTraP2, band interpolation and Boltzmann transport (16 atoms, 24 bands, 369 irreducible k-points): 6 s on 4 vCPUs (AMD EPYC).", "Together these used 2.1 vCPU-hours."]}}